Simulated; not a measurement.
{"formula": "C4H4CuN4O6", "space_group": "Pmna", "property": "electric field gradients and quadrupole couplings", "method": {"name": "r²SCAN+rVV10", "program": "dft", "known_error": "In our tests on 74 crystals, none a known magnet or with a U, 83 quadrupole couplings lay typically 10% from the measured ones, but small ones can be far off, and in four salts with nearly degenerate d orbitals Fe's Mössbauer splittings were mostly 1.6 to 3 times too large."}, "notes": ["The gradients are for atoms at rest. Vzz is the tensor's principal value of largest size. A coupling is the size of eQVzz/h, for the isotope's tabulated quadrupole moment Q (Stone, IAEA, INDC(NDS)-0833, 2021). A site's number counts its element's sites in the structure's order.", "The gradients are those of the magnetic state, whose order, uneven filling of the orbitals or slight distortion can give a site a gradient or an asymmetry that the structure's symmetry forbids. Where it makes a site's atoms differ, the largest is given. An NQR line leaves out the hyperfine field of that order, which would split it.", "Our tests had no ²H, and no ¹⁴N in a molecule. Where water or a CH₃, NH₃ or NH₄ group turns, a measured coupling is an average, and can be far smaller.", "The remaining notes are on the crystal's structure and ground state.", "Without a U, the gap in r²SCAN+rVV10 of a compound with moments on an open d shell can be several times too narrow.", "r²SCAN+rVV10 can choose the wrong magnetic order, or give one to a crystal that really has none."], "caution": "Some of these results are doubtful; see the notes after them.", "values": {"sites": {"Cu": {"Vzz_1e21_V_per_m2": -7.46, "asymmetry": 0.79, "Vzz_axis": "along b", "isotope": "63Cu", "quadrupole_coupling_size_MHz": 39.7, "highest_NQR_line_MHz": 21.8}, "C": {"Vzz_1e21_V_per_m2": 3.21, "asymmetry": 0.93}, "O1": {"Vzz_1e21_V_per_m2": 21.4, "asymmetry": 0.24, "isotope": "17O", "quadrupole_coupling_size_MHz": 13.2, "highest_NQR_line_MHz": 3.93}, "O2": {"Vzz_1e21_V_per_m2": -20.9, "asymmetry": 0.98, "isotope": "17O", "quadrupole_coupling_size_MHz": 12.9, "highest_NQR_line_MHz": 3.43}, "O3": {"Vzz_1e21_V_per_m2": 21.0, "asymmetry": 0.88, "isotope": "17O", "quadrupole_coupling_size_MHz": 13.0, "highest_NQR_line_MHz": 3.5}, "N1": {"Vzz_1e21_V_per_m2": -6.36, "asymmetry": 0.39, "isotope": "14N", "quadrupole_coupling_size_MHz": 3.14, "highest_NQR_line_MHz": 2.67}, "N2": {"Vzz_1e21_V_per_m2": 0.75, "asymmetry": 0.02, "isotope": "14N", "quadrupole_coupling_size_MHz": 0.372, "highest_NQR_line_MHz": 0.28}, "H": {"Vzz_1e21_V_per_m2": 2.75, "asymmetry": 0.07, "isotope": "2H", "quadrupole_coupling_size_MHz": 0.19, "highest_NQR_line_MHz": 0.146}}}, "structure": {"cell": {"a": 6.624, "b": 5.085, "c": 11.557}, "sites": [["Cu", "2a", 0, 0, 0], ["C", "8i", 0.1045, 0.1731, 0.4357], ["O", "4h", 0, 0.0137, 0.8272], ["O", "4h", 0, 0.3309, 0.7015], ["O", "4h", 0, 0.4194, 0.886], ["N", "4e", 0.2941, 0, 0], ["N", "4h", 0, 0.2625, 0.8032], ["H", "8i", 0.19, 0.3102, 0.3836]], "relaxed_in": "r²SCAN+rVV10", "starting_structure": "a measured one from the Crystallography Open Database"}, "ground_state": {"method": "r²SCAN+rVV10", "program": "dft", "energy_above_hull_meV_per_atom": 595, "magnetic_order": "antiferromagnetic"}, "notes_on_the_results": {"notes": ["By Löwdin's projections, Cu's d orbitals hold 9.32 electrons, and dxy + dx²−y² − (dxz + dyz)/2 − dz² is −0.57, with z along the axis of Vzz. These counts move charge from anions to cations, so they compare only between sites with like neighbours, and to about 0.03 electron. A positive imbalance makes Vzz more positive, but uneven p orbitals, which aren't counted, often outweigh it.", "Where the asymmetry is near 1, Vzz's sign and axis say little."]}, "run_times": {"this_property": ["r²SCAN+rVV10 single point with electric field gradients (76 atoms, 60 k-points, spin-polarised): 89 s on 16 vCPUs (AMD EPYC).", "r²SCAN+rVV10 single point (76 atoms, 60 k-points, spin-polarised): 2.4 min on 16 vCPUs (AMD EPYC).", "Together these used 63 vCPU-minutes."]}}